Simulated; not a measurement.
{"formula": "V3OF7", "space_group": "C222_1", "property": "a calculation that gave no result", "of": {"calculation": "magnetocrystalline anisotropy", "settings": {"functional": "r2SCAN", "self-consistent": false}}, "method": {"name": "magnetocrystalline anisotropy, for the crystal as relaxed in r²SCAN+U (U = 1 eV on V)", "program": "dft"}, "notes": ["The remaining notes are on the crystal's structure and ground state.", "In our tests on five chlorides and bromides, the gap in r²SCAN with a U was up to 1.5 eV too narrow. We have tested no fluoride, whose gap may be several eV too narrow.", "r²SCAN+U can choose the wrong magnetic order, or give one to a crystal that really has none.", "With a U, an order of the d orbitals can distort a crystal far more than it really does."], "caution": "The crystal's structure or ground state is in some doubt; see the notes after the results.", "structure": {"cell": {"a": 3.952, "b": 15.006, "c": 9.809}, "sites": [["V", "4b", 0, 0.0411, 0.25], ["V", "8c", 0.0017, 0.18, 0.9259], ["O", "4b", 0, 0.7923, 0.25], ["F", "4b", 0, 0.5394, 0.25], ["F", "8c", 0.0018, 0.3023, 0.0343], ["F", "8c", 0.0044, 0.1349, 0.1159], ["F", "8c", 0.0074, 0.0526, 0.6146]], "relaxed_in": "r²SCAN+U (U = 1 eV on V)", "starting_structure": "a calculated one from the Alexandria database"}, "ground_state": {"method": "r²SCAN+U", "program": "dft", "energy_above_hull_meV_per_atom": 82, "magnetic_order": "ferromagnetic", "kind_of_order_is_decided_in_this_method": false}, "notes_on_the_results": {"notes": ["The anisotropy is not settled, since the spins' response to spin–orbit coupling comes out unstable. An unstable response may be the method's fault, or the calculated collinear order may be no minimum.", "The remaining notes are on the crystal's structure and ground state.", "The crystal's structure is within 0.1 Å of space group Cmcm.", "The crystal's relaxation began in space group Cmcm with 22 atoms in the primitive cell, and didn't keep that symmetry.", "The magnetic order is undecided, since the lowest states are too close to rank with confidence.", "The gap depends on the order: in r²SCAN+U and on the same k-points, another state, with opposed spins and no net moment, has a gap that is 0.08 eV wider."]}, "run_times": {"this_calculation": ["r²SCAN single point with force-theorem magnetic anisotropy, stopped by an error, 3 runs (22 atoms, 48 k-points, spin-polarised): 76 s to 2.0 min each on 16 vCPUs (AMD EPYC), summing to 5.0 min."]}}